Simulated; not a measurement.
{"formula": "GeO2", "space_group": "P3_121", "property": "relaxed structure and ground state", "method": {"name": "optB86b-vdW", "program": "VASP 6.6.1", "in_general": "The crystal is relaxed with density functional theory in VASP, a plane-wave PAW code, using optB86b-vdW, a nonlocal van der Waals functional, with spin. DFT starts from a learned potential's guess (PET-MAD or PET-OMat) where that lies near the starting structure, and from the starting structure too where the guess goes far. A few collinear magnetic orders are tried wherever a moment survives, and the relaxation keeps the starting symmetry unless such an order lowers it. All this is at 0 K, for perfectly ordered crystals, without zero-point energy, spin–orbit coupling or a Hubbard U. VASP gives the energies, forces and stresses, and our own optimiser moves the atoms and the cell, with the stress corrected for the finite cutoff."}, "structure": {"cell": {"a": 4.953, "c": 5.704}, "sites": [["Ge", "3a", 0.4476, 0, "1/3"], ["O", "6c", 0.0807, 0.6909, 0.4189]], "relaxed_in": "optB86b-vdW", "starting_structure": "a measured one from the Crystallography Open Database", "before_relaxation": {"space_group": "P3_121", "cell": {"a": 4.989, "c": 5.653}, "sites": [["Ge", "3a", 0.4512, 0, "1/3"], ["O", "6c", 0.0952, 0.6978, 0.4238]]}}, "values": {"volume_Å3_per_atom": 13.46, "density_g_per_cm3": 4.3, "formation_energy_eV_per_atom": -1.709, "band_gap_eV": 3.3, "least_direct_gap_eV": 3.35, "magnetic_order": "none"}, "measured": ["Measured at 298 K: a = 4.989 Å and c = 5.653 Å (Lignie et al., Journal of Applied Crystallography, 2012; COD 2300365). The relaxed volume is 0.6% smaller. In the measured cell, the relaxed fractional coordinates put every atom within 0.07 Å of its measured place."], "notes_on_the_results": {"notes": ["Relaxed GeO₂: space group P3_121, 9 atoms in the primitive cell, 13.46 Å³ per atom, 4.30 g/cm³", "Neighbours: Ge has 4 O (2 at 1.76 and 2 at 1.77 Å) [GeO₄ tetrahedron, angles 105 to 114°]. O has 2 Ge at 1.76 and 1.77 Å (127° apart). The shortest Ge–Ge distance is 3.15 Å.", "Formation energy: −1.709 eV per atom, from Ge (space group Fd-3m) and O₂ molecules.", "Magnetism: no moments survive from a start with parallel spins.", "Band gap (optB86b-vdW): 3.30 eV, indirect, from a point near k = (0.41, 0, 0.09) to Γ. The least direct gap is 3.35 eV, at Γ. Here k is in the reciprocal axes of the conventional cell."]}, "run_times": {"this_calculation": ["VASP, optB86b-vdW single point, 2 runs (9 atoms): 40 s (180 k-points) and 91 s (4×4×4 k-mesh, spin-polarised, light settings) on 16 vCPUs (AMD EPYC).", "The learned potential PET-OMat, finite-difference Hessian to precondition DFT's relaxation (9 atoms): 11 s on 4 vCPUs (AMD EPYC).", "VASP, optB86b-vdW relaxation (9 atoms, 4×4×4 k-mesh, 4 steps): 89 s on 16 vCPUs (AMD EPYC).", "VASP, optB86b-vdW single point with band energies (9 atoms, 100 k-points, bands at 97 k-points): 2.0 min on 16 vCPUs (AMD EPYC).", "Together these used 91 vCPU-minutes."]}}